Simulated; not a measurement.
{"formula": "FeZn7", "space_group": "Fm-3m", "property": "magnetocrystalline anisotropy and orbital moments", "method": {"name": "r²SCAN with spin–orbit coupling, by second variation with a local stand-in for r²SCAN's exchange–correlation kernel in the spins' response", "program": "dft", "known_error": "We haven't tested its orbital moments against measurements."}, "notes": ["Orbital moments are means over a site's atoms, within atomic spheres, in second variation, and positive where parallel to the atom's spin.", "The finest k-mesh has 343 points, with 70 empty bands and a smearing of 0.1 eV.", "An element's sites are numbered as they come in the structure.", "The remaining notes are on the crystal's structure and ground state.", "r²SCAN puts the magnetic metals Cr, Fe and Co too low in energy beside many of their compounds, so one that has been made can seem unstable, most of all where that element is among its competing phases.", "r²SCAN can give a metal moments that are too large, or that the real one lacks, and can choose the wrong order."], "values": {"anisotropy_constant_MJ_per_m3": null, "spin_magnetisation_T": 0.25, "orbital_moments_μB": {"spins along a": {"Fe": 0.057}}}, "structure": {"cell": {"a": 7.57}, "sites": [["Fe", "4a", 0, 0, 0], ["Zn", "4b", 0.5, 0.5, 0.5], ["Zn", "24d", 0, 0.25, 0.25]], "relaxed_in": "r²SCAN", "starting_structure": "a calculated one from the Alexandria database"}, "ground_state": {"method": "r²SCAN", "program": "dft", "energy_above_hull_meV_per_atom": 27, "magnetic_order": "ferromagnetic"}, "notes_on_the_results": {"notes": ["Spin–orbit coupling is added to the collinear state by second variation. In r²SCAN the spin moments within atomic spheres are Fe 2.67, Zn2 −0.04 μB.", "The crystal and its order are cubic, so to second order in the coupling no direction is favoured. The fourth-order constant that is left isn't calculated. In a metal it is usually some hundredths of a MJ/m³, but can be much more where an atom has a large orbital moment."]}, "run_times": {"this_property": ["r²SCAN single point with force-theorem magnetic anisotropy (8 atoms, 7×7×7 k-mesh, spin-polarised): 28 s on 4 vCPUs (AMD EPYC)."]}}